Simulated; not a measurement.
{"formula": "Cd2GeP4", "space_group": "Pnma", "property": "point defect", "of": {"defect": "As on P's site", "site": ["P", "4c", 0.0992, 0.25, 0.9621]}, "method": {"name": "HSE06 supercell at one k-point, with the atoms held where r²SCAN left them after a search in PBEsol, and corrected for its size", "program": "VASP 6.6.1, with our DFT code for the band gap and the permittivities, and pydefect 0.10.1 for the correction"}, "notes": ["VASP then ran HSE06 on one of the defect's structures and on the perfect cell, with the atoms held. Those are the states that were stable in r²SCAN or might become so, and the hybrid hasn't tested any other charge. The valence-band top is the perfect cell's highest level, moved by r²SCAN's step from its k-point to the true top, and the gap of 1.3 eV is HSE06's by our DFT code.", "An electron that might trap itself beside it wasn't sought. Only the nearest neighbours are listed, so longer bonds may be left out."], "values": {"host_band_gap_eV": 1.26, "stable_charges": [0], "transition_levels": []}, "structure": {"cell": {"a": 7.056, "b": 7.043, "c": 12.35}, "sites": [["Cd", "8d", 0.0914, 0.0185, 0.1331], ["Ge", "4c", 0.418, 0.25, 0.9206], ["P", "4c", 0.0959, 0.25, 0.4168], ["P", "4c", 0.0992, 0.25, 0.9621], ["P", "8d", 0.0433, 0.5151, 0.6708]], "relaxed_in": "r²SCAN", "starting_structure": "a guess, made by putting other elements into another crystal's structure, and relaxing or resizing it with learned potentials"}, "ground_state": {"method": "r²SCAN", "program": "our DFT code", "energy_above_hull_meV_per_atom": 31, "magnetic_order": "none"}, "notes_on_the_results": {"notes": ["Charges from +2 to −2 were calculated, in a supercell of 56 atoms whose images lie 10.0 Å apart. There, at one mean-value k-point, away from Γ, VASP relaxed 17 defect structures with PBEsol, and then, with r²SCAN, the best at each charge that the defect held. A relaxation stops, often at its first step in the second functional, once it is predicted to gain under 4 meV more in the first or 8 meV in the second, and that gain is counted. One that runs out of steps may have up to 50 meV left. The size correction (after Kumagai and Oba) uses a static permittivity of 13.5 to 15.4 by axis. Of three sites it is on the one that is lowest at a charge of 0, by 0.07 and 0.09 eV in PBEsol. Its other charges were started only there, and on another site its levels may differ.", "The defect is neutral at every Fermi level, with no level found in the gap. No positive state was found to be stable in the gap. No negative state was found to be stable in the gap.", "Counting from the valence-band top, the study from r²SCAN's energies, in the same gap, has no level in the gap.", "At a charge of 0, it has 1 Ge at 2.40 Å and 4 Cd at 2.66 to 2.73 Å, where P had 1 Ge at 2.31 Å and 4 Cd at 2.60 to 2.67 Å.", "The remaining notes are on the crystal's structure and ground state.", "At its size, the gap in r²SCAN is typically 20 to 40% too narrow, by our tests, and can be under half the real one."], "on_the_method": {"known_error": "This sort of defect wasn't checked systematically, but donors' levels deeper than 0.1 eV were 0.3 eV from measured ones on average, and anion vacancies' 0.5 eV."}}, "run_times": {"this_property": ["Our DFT code, r²SCAN single point (28 atoms, 18 k-points): 19 s on 4 vCPUs (AMD EPYC).", "Our DFT code, HSE06 single point with band energies (28 atoms, 24 k-points, bands at 6 k-points): 4.4 min on 32 vCPUs (AMD EPYC).", "Our DFT code, r²SCAN single point with band energies (28 atoms, 32 k-points, bands at 4 k-points): 36 s on 4 vCPUs (AMD EPYC).", "Our DFT code, r²SCAN DFPT Γ-point phonons, permittivity and Born charges with their ground state (28 atoms, 48 k-points, 320-point k-mesh for the density and further k-points of its own for the field's response): 7.6 min on 16 vCPUs (AMD EPYC).", "pydefect, finite-size charge corrections, 12 runs: 2 s each on 4 vCPUs (Intel Xeon), summing to 24 s.", "Its runs, timed or not, include those on the perfect crystal, and the semilocal search for the defect's structures."]}}